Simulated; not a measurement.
{"formula": "CaFeP2O7", "space_group": "P-1", "property": "electronic permittivity and Born charges", "method": {"name": "HSE06 perturbation theory, with the ions held, on the structure from r²SCAN+U (U = 2.5 eV on Fe), in its magnetic order", "program": "dft", "known_error": "In our tests of HSE06 on 15 magnetic insulators, beside four in which it gave no value or didn't finish, the electronic permittivity was typically 6% from the measured one, and no crystal's mean error was much over 10%, except in two compounds of Eu, whose values were 20 and 51% too high."}, "notes": ["The indices and the reflectance, at normal incidence, hold well below the gap and above the vibrations, and the polarisability is by Clausius and Mossotti's relation. A single permittivity is a mean over directions, and the single index and the reflectance follow from the mean electronic permittivity. The principal indices are listed lowest first, and the birefringence is their spread.", "Tensors have x along a and y in the plane of a and b, and a Born tensor is that of the atom at its site's listed position, with a row for each direction of the field. An element's sites are numbered in the structure's order.", "The structure's stability wasn't tested in HSE06.", "The remaining notes are on the crystal's structure and ground state.", "In our tests on oxides, the gap in r²SCAN with a U missed measured ones by 0.5 eV on average, and was about as often too wide as too narrow.", "r²SCAN+U can choose the wrong magnetic order, or give one to a crystal that really has none."], "values": {"electronic_permittivity": 2.84, "refractive_index": 1.69, "principal_refractive_indices": [1.674, 1.685, 1.7], "birefringence": 0.026, "reflectance_below_the_gap": 0.065, "electronic_polarisability_Å3_per_formula_unit": 11.5, "electronic_permittivity_tensor": [[2.88, -0.01, -0.02], [-0.01, 2.84, 0], [-0.02, 0, 2.81]], "born_charges_e": [{"site": "Ca", "mean": 2.53, "tensor": [[2.61, -0.01, 0], [0, 2.53, -0.18], [0.04, -0.06, 2.44]]}, {"site": "Fe", "mean": 2.43, "tensor": [[2.73, -0.09, 0.01], [0.03, 2.27, 0.1], [-0.01, -0.01, 2.28]]}, {"site": "P1", "mean": 3.61, "tensor": [[3.71, 0.3, -0.36], [-0.17, 3.56, 0.04], [0.13, -0.08, 3.57]]}, {"site": "P2", "mean": 3.54, "tensor": [[3.42, -0.15, 0.26], [0.07, 3.71, -0.05], [-0.27, 0.07, 3.5]]}, {"site": "O1", "mean": -1.71, "tensor": [[-2.29, 0.05, 0.49], [0.04, -1.17, -0.1], [0.54, -0.08, -1.66]]}, {"site": "O2", "mean": -1.81, "tensor": [[-1.2, 0.03, 0.07], [0, -1.65, 0.92], [0.1, 0.92, -2.58]]}, {"site": "O3", "mean": -1.7, "tensor": [[-2.11, 0.29, -0.39], [0.33, -1.4, 0.3], [-0.36, 0.24, -1.59]]}, {"site": "O4", "mean": -1.69, "tensor": [[-1.19, 0.12, 0.11], [0.2, -2.17, -0.41], [0.02, -0.24, -1.7]]}, {"site": "O5", "mean": -1.73, "tensor": [[-2.46, -0.36, -0.26], [-0.19, -1.5, -0.11], [-0.45, -0.22, -1.22]]}, {"site": "O6", "mean": -1.72, "tensor": [[-1.8, -0.39, -0.13], [-0.52, -2.12, -0.15], [-0.05, -0.16, -1.24]]}, {"site": "O7", "mean": -1.76, "tensor": [[-1.41, 0.21, 0.21], [0.2, -2.06, -0.37], [0.32, -0.4, -1.8]]}]}, "structure": {"cell": {"a": 6.505, "b": 6.561, "c": 6.508, "alpha": 87.37, "beta": 67.38, "gamma": 82.38}, "sites": [["Ca", "2i", 0.2363, 0.1187, 0.2945], ["Fe", "2i", 0.3962, 0.3545, 0.7244], ["P", "2i", 0.1361, 0.6252, 0.1779], ["P", "2i", 0.2705, 0.859, 0.7613], ["O", "2i", 0.1028, 0.3737, 0.6518], ["O", "2i", 0.1009, 0.7671, 0.9815], ["O", "2i", 0.1255, 0.9429, 0.637], ["O", "2i", 0.2422, 0.4137, 0.0759], ["O", "2i", 0.2919, 0.7293, 0.2503], ["O", "2i", 0.3812, 0.0227, 0.8266], ["O", "2i", 0.4527, 0.6822, 0.6406]], "relaxed_in": "r²SCAN+U (U = 2.5 eV on Fe)", "starting_structure": "a calculated one from the Materials Project"}, "ground_state": {"method": "r²SCAN+U", "program": "dft", "energy_above_hull_meV_per_atom": 0, "magnetic_order": "antiferromagnetic"}, "run_times": {"this_property": ["HSE06 single point (44 atoms, 8 k-points, spin-polarised): 20 min on 16 vCPUs (AMD EPYC).", "HSE06 DFPT permittivity and Born charges with their ground state (44 atoms, 8 k-points, further k-points of its own for the field's response, spin-polarised): 13 min on 32 vCPUs (AMD EPYC).", "Together these used 12 vCPU-hours."]}}